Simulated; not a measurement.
{"material": "amorphous Hf₀.₇Dy₀.₃O₁.₈₅ on 4H-SiC", "family": "amorphous insulators on GaN and silicon carbide", "design": {"channel": "4H-SiC", "host": "Hf", "guest": "Dy", "share": 0.3, "nitrogen": 0}, "what": "one periodic stack of amorphous Hf₀.₇Dy₀.₃O₁.₈₅ and 4H-SiC(0001), with two interfaces", "formula": "Dy10Hf23C120H24O73Si120", "method": "Quenched from the melt with the learned potential PET-MAD, and partly relaxed in r²SCAN (our DFT code) with the channel's inner planes held. The barriers use this stack's line-up, HSE06 edges for the channel, and dielectric-dependent PBE0 edges for the vibrating glass. The channel is two mirrored halves, whose backs are capped with hydrogen and face each other across a gap.", "check_against_measurements": {"summary": "Barriers for holes were compared with 18 photoemission values from three groups, mostly of simple oxides on GaN. A change of insulator within one group's values was 0.63 eV off, against 1.03 eV for predicting no change, but among the metal oxides alone it was hardly better than predicting no change. Barriers for electrons failed the same check (1.6 eV off, no better than no change), and oxynitrides, the interface's own dipole and the other properties are unchecked.", "properties": {"barrier for holes": {"bar": "missed, with an error in a change of 0.63 eV, where 0.5 was allowed and predicting no change gives 1.03", "least_change_taken_as_resolved": "0.65 eV"}}, "failed": {"barrier for electrons": "an error in a change of 1.63 eV, against a bar of 0.50 and 1.60 for predicting no change"}}, "known_limit": "Against 12 measured cases on GaN and SiC, ten of this method's conduction edges were within about 0.8 eV, as often high as low. MgO's was about 3 eV too low, and that of an oxide of Al and Ti 1.5 eV too high. So a change in the barrier for electrons between insulators was no better than predicting none. Where our DFT code holds a lanthanide's 4f shell in the core, it uses pslibrary's PAW files with an added f projector. That projector was set by agreement with VASP, so a repeat in VASP isn't wholly independent.", "caveats": ["The learned potential treated Dy as Y. DFT has Dy with its 4f shell in the core, so the edges leave out any 4f levels.", "By our own rule, a cell is partly crystallised if its cations' strongest Bragg peak is over half a perfect crystal's. Glassy ones have 0.15 to 0.4 of it, and some lie between.", "The hybrid's gaps of these glasses can miss those of real films by about 2 eV either way. Silica's is 9.9 eV against a measured 8.9 (Afanas'ev and Stesmans, 2000), and MgO's barriers on GaN are 2.3 eV for holes and 0.1 for electrons, against a measured 1.2 and 2.8 (Supardan and colleagues, 2019)."], "against_photoemission": "This very pair wasn't compared. In the check's HfO₂ on 4H-SiC, the insulator's conduction edge over the channel's valence edge is 0.23 eV above one group's measured value, and the barrier for holes is 0.57 eV above one group's measured value. This design may miss by another amount.", "quench_ps": 13.8, "partly_crystallised": false, "strongest_bragg_peak_of_the_cations": 0.239, "barriers_ev": {"electrons": 0.449, "holes": 2.513}, "r2scan_gap_at_one_k_point_ev": 2.533, "largest_force_left_ev_angstrom": 0.07, "structure_from_learned_potential": {"lattice_angstrom": [[9.228, 5.328, 0.0], [-9.228, 5.328, 0.0], [0.0, 0.0, 44.205]], "sites_fractional": [["Si", 0.9984, 0.5055, 0.6204], ["Si", 0.1658, 0.8379, 0.6194], ["Si", 0.9925, 0.001, 0.6194], ["Si", 0.1696, 0.3319, 0.62], ["Si", 0.3251, 0.6632, 0.6199], ["Si", 0.3326, 0.1662, 0.6202], ["Si", 0.4991, 0.5081, 0.6201], ["Si", 0.6659, 0.8391, 0.6202], ["Si", 0.4965, 0.998, 0.6204], ["Si", 0.6637, 0.3385, 0.6209], ["Si", 0.833, 0.6699, 0.6203], ["Si", 0.8324, 0.1752, 0.6186], ["C", 0.1635, 0.6696, 0.6055], ["C", 0.333, 0.0015, 0.6055], ["C", 0.1648, 0.1642, 0.6057], ["C", 0.3321, 0.5012, 0.6054], ["C", 0.4963, 0.8312, 0.6063], ["C", 0.4977, 0.3379, 0.6067], ["C", 0.6681, 0.6726, 0.6063], ["C", 0.8291, 0.0047, 0.6052], ["C", 0.6624, 0.1705, 0.6062], ["C", 0.8307, 0.502, 0.6062], ["C", 0.9971, 0.8354, 0.6058], ["C", 0.003, 0.3394, 0.6063], ["Si", 0.1661, 0.6671, 0.563], ["Si", 0.3333, 0.0002, 0.563], ["Si", 0.1664, 0.166, 0.5631], ["Si", 0.3332, 0.5001, 0.563], ["Si", 0.4993, 0.8328, 0.5633], ["Si", 0.4995, 0.3341, 0.5634], ["Si", 0.6671, 0.6679, 0.5632], ["Si", 0.8324, 0.0006, 0.5627], ["Si", 0.6656, 0.1675, 0.5632], ["Si", 0.8328, 0.5001, 0.5632], ["Si", 0.9994, 0.8335, 0.563], ["Si", 0.0009, 0.3348, 0.5632], ["C", 0.1667, 0.5, 0.5489], ["C", 0.3333, 0.8333, 0.5489], ["C", 0.1667, 1.0, 0.5489], ["C", 0.3333, 0.3333, 0.5489], ["C", 0.5, 0.6667, 0.5489], ["C", 0.5, 0.1667, 0.5489], ["C", 0.6667, 0.5, 0.5489], ["C", 0.8333, 0.8333, 0.5489], ["C", 0.6667, 1.0, 0.5489], ["C", 0.8333, 0.3333, 0.5489], ["C", 0.0, 0.6667, 0.5489], ["C", 0.0, 0.1667, 0.5489], ["Si", 0.1667, 0.5, 0.506], ["Si", 0.3333, 0.8333, 0.506], ["Si", 0.1667, 1.0, 0.506], ["Si", 0.3333, 0.3333, 0.506], ["Si", 0.5, 0.6667, 0.506], ["Si", 0.5, 0.1667, 0.506], ["Si", 0.6667, 0.5, 0.506], ["Si", 0.8333, 0.8333, 0.506], ["Si", 0.6667, 1.0, 0.506], ["Si", 0.8333, 0.3333, 0.506], ["Si", 0.0, 0.6667, 0.506], ["Si", 0.0, 0.1667, 0.506], ["C", 0.1667, 0.6667, 0.4917], ["C", 0.3333, 0.0, 0.4917], ["C", 0.1667, 0.1667, 0.4917], ["C", 0.3333, 0.5, 0.4917], ["C", 0.5, 0.8333, 0.4917], ["C", 0.5, 0.3333, 0.4917], ["C", 0.6667, 0.6667, 0.4917], ["C", 0.8333, 0.0, 0.4917], ["C", 0.6667, 0.1667, 0.4917], ["C", 0.8333, 0.5, 0.4917], ["C", 0.0, 0.8333, 0.4917], ["C", 0.0, 0.3333, 0.4917], ["Si", 0.1667, 0.6667, 0.449], ["Si", 0.3333, 0.0, 0.449], ["Si", 0.1667, 0.1667, 0.449], ["Si", 0.3333, 0.5, 0.449], ["Si", 0.5, 0.8333, 0.449], ["Si", 0.5, 0.3333, 0.449], ["Si", 0.6667, 0.6667, 0.449], ["Si", 0.8333, 0.0, 0.449], ["Si", 0.6667, 0.1667, 0.449], ["Si", 0.8333, 0.5, 0.449], ["Si", 0.0, 0.8333, 0.449], ["Si", 0.0, 0.3333, 0.449], ["C", 1.0, 0.5, 0.4349], ["C", 0.1667, 0.8333, 0.4349], ["C", 0.0, 0.0, 0.4349], ["C", 0.1667, 0.3333, 0.4349], ["C", 0.3333, 0.6667, 0.4349], ["C", 0.3333, 0.1667, 0.4349], ["C", 0.5, 0.5, 0.4349], ["C", 0.6667, 0.8333, 0.4349], ["C", 0.5, 1.0, 0.4349], ["C", 0.6667, 0.3333, 0.4349], ["C", 0.8333, 0.6667, 0.4349], ["C", 0.8333, 0.1667, 0.4349], ["Si", 1.0, 0.5, 0.3921], ["Si", 0.1667, 0.8333, 0.3921], ["Si", 0.0, 0.0, 0.3921], ["Si", 0.1667, 0.3333, 0.3921], ["Si", 0.3333, 0.6667, 0.3921], ["Si", 0.3333, 0.1667, 0.3921], ["Si", 0.5, 0.5, 0.3921], ["Si", 0.6667, 0.8333, 0.3921], ["Si", 0.5, 1.0, 0.3921], ["Si", 0.6667, 0.3333, 0.3921], ["Si", 0.8333, 0.6667, 0.3921], ["Si", 0.8333, 0.1667, 0.3921], ["C", 0.1667, 0.6667, 0.3778], ["C", 0.3333, 0.0, 0.3778], ["C", 0.1667, 0.1667, 0.3778], ["C", 0.3333, 0.5, 0.3778], ["C", 0.5, 0.8333, 0.3778], ["C", 0.5, 0.3333, 0.3778], ["C", 0.6667, 0.6667, 0.3778], ["C", 0.8333, 0.0, 0.3778], ["C", 0.6667, 0.1667, 0.3778], ["C", 0.8333, 0.5, 0.3778], ["C", 0.0, 0.8333, 0.3778], ["C", 0.0, 0.3333, 0.3778], ["H", 0.1667, 0.6667, 0.3536], ["H", 0.3333, 0.0, 0.3536], ["H", 0.1667, 0.1667, 0.3536], ["H", 0.3333, 0.5, 0.3536], ["H", 0.5, 0.8333, 0.3536], ["H", 0.5, 0.3333, 0.3536], ["H", 0.6667, 0.6667, 0.3536], ["H", 0.8333, 0.0, 0.3536], ["H", 0.6667, 0.1667, 0.3536], ["H", 0.8333, 0.5, 0.3536], ["H", 0.0, 0.8333, 0.3536], ["H", 0.0, 0.3333, 0.3536], ["Si", 0.0011, 0.5024, 0.9997], ["Si", 0.1684, 0.8356, 0.9987], ["Si", 0.0018, 0.0012, 0.9998], ["Si", 0.1669, 0.3352, 0.9991], ["Si", 0.3345, 0.6679, 0.0004], ["Si", 0.3353, 0.171, 0.0], ["Si", 0.5036, 0.5004, 0.9999], ["Si", 0.6674, 0.8375, 0.9999], ["Si", 0.4995, 0.003, 0.9995], ["Si", 0.6688, 0.3341, 0.9994], ["Si", 0.8326, 0.6665, 0.9985], ["Si", 0.8349, 0.167, 0.9989], ["C", 0.1685, 0.6686, 0.0139], ["C", 0.3341, 0.0025, 0.014], ["C", 0.1672, 0.1694, 0.014], ["C", 0.335, 0.5004, 0.0134], ["C", 0.4998, 0.8357, 0.0139], ["C", 0.503, 0.3356, 0.0143], ["C", 0.6674, 0.6697, 0.0137], ["C", 0.8345, 0.0013, 0.0139], ["C", 0.6685, 0.1671, 0.0135], ["C", 0.8345, 0.5016, 0.0139], ["C", 1.0, 0.8332, 0.0131], ["C", 1.0, 0.3341, 0.0135], ["Si", 0.167, 0.6672, 0.0567], ["Si", 0.3334, 0.0003, 0.0566], ["Si", 0.1667, 0.1672, 0.0567], ["Si", 0.3335, 0.4997, 0.0567], ["Si", 0.4998, 0.8338, 0.0568], ["Si", 0.5007, 0.3338, 0.0569], ["Si", 0.667, 0.6673, 0.0566], ["Si", 0.8335, 0.0002, 0.0567], ["Si", 0.6671, 0.1668, 0.0565], ["Si", 0.8335, 0.5004, 0.0566], ["Si", 0.9999, 0.8331, 0.0563], ["Si", 0.9997, 0.3331, 0.0566], ["C", 0.1667, 0.5, 0.0711], ["C", 0.3333, 0.8333, 0.0711], ["C", 0.1667, 1.0, 0.0711], ["C", 0.3333, 0.3333, 0.0711], ["C", 0.5, 0.6667, 0.0711], ["C", 0.5, 0.1667, 0.0711], ["C", 0.6667, 0.5, 0.0711], ["C", 0.8333, 0.8333, 0.0711], ["C", 0.6667, 1.0, 0.0711], ["C", 0.8333, 0.3333, 0.0711], ["C", 0.0, 0.6667, 0.0711], ["C", 0.0, 0.1667, 0.0711], ["Si", 0.1667, 0.5, 0.1139], ["Si", 0.3333, 0.8333, 0.1139], ["Si", 0.1667, 1.0, 0.1139], ["Si", 0.3333, 0.3333, 0.1139], ["Si", 0.5, 0.6667, 0.1139], ["Si", 0.5, 0.1667, 0.1139], ["Si", 0.6667, 0.5, 0.1139], ["Si", 0.8333, 0.8333, 0.1139], ["Si", 0.6667, 1.0, 0.1139], ["Si", 0.8333, 0.3333, 0.1139], ["Si", 0.0, 0.6667, 0.1139], ["Si", 0.0, 0.1667, 0.1139], ["C", 0.1667, 0.6667, 0.1282], ["C", 0.3333, 0.0, 0.1282], ["C", 0.1667, 0.1667, 0.1282], ["C", 0.3333, 0.5, 0.1282], ["C", 0.5, 0.8333, 0.1282], ["C", 0.5, 0.3333, 0.1282], ["C", 0.6667, 0.6667, 0.1282], ["C", 0.8333, 0.0, 0.1282], ["C", 0.6667, 0.1667, 0.1282], ["C", 0.8333, 0.5, 0.1282], ["C", 0.0, 0.8333, 0.1282], ["C", 0.0, 0.3333, 0.1282], ["Si", 0.1667, 0.6667, 0.1709], ["Si", 0.3333, 0.0, 0.1709], ["Si", 0.1667, 0.1667, 0.1709], ["Si", 0.3333, 0.5, 0.1709], ["Si", 0.5, 0.8333, 0.1709], ["Si", 0.5, 0.3333, 0.1709], ["Si", 0.6667, 0.6667, 0.1709], ["Si", 0.8333, 0.0, 0.1709], ["Si", 0.6667, 0.1667, 0.1709], ["Si", 0.8333, 0.5, 0.1709], ["Si", 0.0, 0.8333, 0.1709], ["Si", 0.0, 0.3333, 0.1709], ["C", 1.0, 0.5, 0.185], ["C", 0.1667, 0.8333, 0.185], ["C", 0.0, 0.0, 0.185], ["C", 0.1667, 0.3333, 0.185], ["C", 0.3333, 0.6667, 0.185], ["C", 0.3333, 0.1667, 0.185], ["C", 0.5, 0.5, 0.185], ["C", 0.6667, 0.8333, 0.185], ["C", 0.5, 1.0, 0.185], ["C", 0.6667, 0.3333, 0.185], ["C", 0.8333, 0.6667, 0.185], ["C", 0.8333, 0.1667, 0.185], ["Si", 1.0, 0.5, 0.2278], ["Si", 0.1667, 0.8333, 0.2278], ["Si", 0.0, 0.0, 0.2278], ["Si", 0.1667, 0.3333, 0.2278], ["Si", 0.3333, 0.6667, 0.2278], ["Si", 0.3333, 0.1667, 0.2278], ["Si", 0.5, 0.5, 0.2278], ["Si", 0.6667, 0.8333, 0.2278], ["Si", 0.5, 1.0, 0.2278], ["Si", 0.6667, 0.3333, 0.2278], ["Si", 0.8333, 0.6667, 0.2278], ["Si", 0.8333, 0.1667, 0.2278], ["C", 0.1667, 0.6667, 0.2421], ["C", 0.3333, 0.0, 0.2421], ["C", 0.1667, 0.1667, 0.2421], ["C", 0.3333, 0.5, 0.2421], ["C", 0.5, 0.8333, 0.2421], ["C", 0.5, 0.3333, 0.2421], ["C", 0.6667, 0.6667, 0.2421], ["C", 0.8333, 0.0, 0.2421], ["C", 0.6667, 0.1667, 0.2421], ["C", 0.8333, 0.5, 0.2421], ["C", 0.0, 0.8333, 0.2421], ["C", 0.0, 0.3333, 0.2421], ["H", 0.1667, 0.6667, 0.2663], ["H", 0.3333, 0.0, 0.2663], ["H", 0.1667, 0.1667, 0.2663], ["H", 0.3333, 0.5, 0.2663], ["H", 0.5, 0.8333, 0.2663], ["H", 0.5, 0.3333, 0.2663], ["H", 0.6667, 0.6667, 0.2663], ["H", 0.8333, 0.0, 0.2663], ["H", 0.6667, 0.1667, 0.2663], ["H", 0.8333, 0.5, 0.2663], ["H", 0.0, 0.8333, 0.2663], ["H", 0.0, 0.3333, 0.2663], ["O", 0.9713, 0.9982, 0.6561], ["O", 0.5836, 0.8486, 0.9073], ["O", 0.8511, 0.064, 0.9053], ["Hf", 0.6479, 0.5125, 0.6862], ["O", 0.532, 0.3347, 0.8993], ["O", 0.0533, 0.3519, 0.9092], ["Dy", 0.2344, 0.0606, 0.7653], ["O", 0.9771, 0.8997, 0.8642], ["O", 0.9573, 0.464, 0.8543], ["Hf", 0.5171, 0.6656, 0.9366], ["Hf", 0.59, 0.3247, 0.7943], ["Hf", 0.7947, 0.0369, 0.6852], ["O", 0.9573, 0.0956, 0.7876], ["O", 0.3394, 0.6581, 0.9623], ["Hf", 0.9215, 0.8662, 0.8117], ["O", 0.6486, 0.0007, 0.7841], ["O", 0.6551, 0.067, 0.7104], ["O", 0.8357, 0.1549, 0.9611], ["O", 0.8776, 0.6745, 0.8295], ["Hf", 0.859, 0.4326, 0.7499], ["O", 0.9722, 0.34, 0.7357], ["O", 0.6693, 0.8533, 0.6586], ["O", 0.3028, 0.3301, 0.8566], ["O", 0.3886, 0.602, 0.772], ["O", 0.4489, 0.8695, 0.8356], ["O", 0.5414, 0.6587, 0.8504], ["Hf", 0.8386, 0.7773, 0.7411], ["O", 0.1796, 0.6977, 0.9034], ["Hf", 0.3082, 0.9252, 0.8215], ["O", 0.6106, 0.6413, 0.7191], ["O", 0.1501, 0.0148, 0.8159], ["O", 0.1199, 0.6307, 0.7137], ["O", 0.1827, 0.3238, 0.6564], ["O", 0.3058, 0.6435, 0.6567], ["O", 0.1557, 0.1142, 0.9054], ["O", 0.4653, 0.0064, 0.9019], ["Hf", 0.0314, 0.1623, 0.9335], ["O", 0.7085, 0.1684, 0.8485], ["Dy", 0.002, 0.6934, 0.876], ["Dy", 0.7564, 0.8499, 0.8782], ["O", 0.8486, 0.5378, 0.9038], ["O", 0.4441, 0.1068, 0.792], ["O", 0.9978, 0.519, 0.6578], ["O", 0.4941, 0.9902, 0.6569], ["O", 0.1768, 0.8419, 0.9621], ["O", 0.6713, 0.3361, 0.9626], ["O", 0.7794, 0.5094, 0.7825], ["Hf", 0.5185, 0.0188, 0.7525], ["O", 0.6356, 0.6216, 0.9049], ["O", 0.0211, 0.8664, 0.7092], ["Hf", 0.1618, 0.5395, 0.9325], ["O", 0.1588, 0.3397, 0.9615], ["O", 0.5156, 0.5075, 0.962], ["O", 0.3508, 0.5754, 0.9071], ["Hf", 0.9005, 0.2792, 0.8773], ["O", 0.4334, 0.823, 0.7289], ["Dy", 0.3869, 0.7701, 0.8802], ["Hf", 0.4257, 0.4674, 0.741], ["O", 0.8536, 0.3241, 0.7966], ["O", 0.5163, 0.5363, 0.6573], ["O", 0.0093, 0.8626, 0.7693], ["Hf", 0.6984, 0.4878, 0.9329], ["O", 0.9821, 0.1849, 0.849], ["O", 0.6549, 0.8435, 0.9624], ["O", 0.5034, 0.0095, 0.9619], ["Hf", 0.6602, 0.0434, 0.9308], ["O", 0.1447, 0.7311, 0.8328], ["O", 0.313, 0.852, 0.7762], ["O", 0.4862, 0.3592, 0.7099], ["O", 0.4454, 0.3599, 0.7763], ["O", 0.3691, 0.0564, 0.728], ["Hf", 0.5008, 0.4646, 0.8677], ["O", 0.8156, 0.6514, 0.9618], ["O", 0.8278, 0.5719, 0.718], ["O", 0.8326, 0.6602, 0.6584], ["Dy", 0.5102, 0.1514, 0.6884], ["O", 0.3008, 0.5237, 0.7166], ["Hf", 0.5546, 0.1866, 0.8745], ["Dy", 0.5569, 0.7684, 0.8056], ["O", 0.3366, 0.1571, 0.6574], ["O", 0.7689, 0.9165, 0.8304], ["Dy", 0.4723, 0.7279, 0.6893], ["O", 0.8308, 0.1882, 0.6554], ["Hf", 0.2559, 0.6664, 0.7511], ["Hf", 0.9538, 0.5463, 0.8136], ["O", 0.7231, 0.2247, 0.905], ["O", 0.0151, 0.5102, 0.9629], ["Dy", 0.1016, 0.4259, 0.6875], ["O", 0.0572, 0.5776, 0.7735], ["O", 0.7402, 0.7622, 0.7809], ["O", 0.3377, 0.1788, 0.9636], ["O", 0.1878, 0.2088, 0.739], ["Dy", 0.1509, 0.1008, 0.6871], ["Hf", 0.9827, 0.1628, 0.7451], ["Hf", 0.0202, 0.7037, 0.6866], ["O", 0.6551, 0.352, 0.6591], ["Dy", 0.2971, 0.0175, 0.9333], ["O", 0.9989, 0.1811, 0.6982], ["Hf", 0.8166, 0.1278, 0.8138], ["Hf", 0.1581, 0.1209, 0.8594], ["O", 0.3371, 0.068, 0.8579], ["O", 0.5804, 0.3616, 0.8398], ["O", 0.1572, 0.8392, 0.6564], ["O", 0.6549, 0.2592, 0.7516], ["O", 0.8339, 0.9558, 0.7278], ["O", 0.0059, 0.0132, 0.9628]]}, "structure_after_r2scan": {"lattice_angstrom": [[9.228, 5.328, 0.0], [-9.228, 5.328, 0.0], [0.0, 0.0, 44.205]], "sites_fractional": [["Si", 0.9987, 0.5031, 0.6203], ["Si", 0.1667, 0.836, 0.6195], ["Si", 0.9925, 0.9984, 0.6194], ["Si", 0.1706, 0.3292, 0.6201], ["Si", 0.3253, 0.6605, 0.62], ["Si", 0.3334, 0.1637, 0.6204], ["Si", 0.4998, 0.5049, 0.6204], ["Si", 0.6663, 0.8366, 0.6202], ["Si", 0.4972, 0.9956, 0.6204], ["Si", 0.664, 0.3347, 0.621], ["Si", 0.8333, 0.6666, 0.6206], ["Si", 0.8333, 0.173, 0.6191], ["C", 0.1641, 0.6678, 0.6056], ["C", 0.3338, 0.9996, 0.6055], ["C", 0.1651, 0.1617, 0.6058], ["C", 0.3329, 0.4988, 0.6056], ["C", 0.4965, 0.8289, 0.6064], ["C", 0.4983, 0.3355, 0.607], ["C", 0.6685, 0.6701, 0.6066], ["C", 0.8295, 0.0029, 0.6053], ["C", 0.6637, 0.168, 0.6064], ["C", 0.8307, 0.4993, 0.6063], ["C", 0.9974, 0.8331, 0.6061], ["C", 0.0036, 0.3372, 0.6065], ["Si", 0.1663, 0.6668, 0.563], ["Si", 0.3333, 0.9998, 0.563], ["Si", 0.1665, 0.1655, 0.5631], ["Si", 0.3334, 0.4997, 0.563], ["Si", 0.4992, 0.8322, 0.5633], ["Si", 0.4995, 0.3336, 0.5635], ["Si", 0.6672, 0.6675, 0.5633], ["Si", 0.8323, 0.0003, 0.5628], ["Si", 0.6658, 0.1671, 0.5633], ["Si", 0.8327, 0.4996, 0.5632], ["Si", 0.9993, 0.833, 0.5631], ["Si", 0.0011, 0.3344, 0.5633], ["C", 0.1667, 0.5, 0.5489], ["C", 0.3333, 0.8333, 0.5489], ["C", 0.1667, 1.0, 0.5489], ["C", 0.3333, 0.3333, 0.5489], ["C", 0.5, 0.6667, 0.5489], ["C", 0.5, 0.1667, 0.5489], ["C", 0.6667, 0.5, 0.5489], ["C", 0.8333, 0.8333, 0.5489], ["C", 0.6667, 1.0, 0.5489], ["C", 0.8333, 0.3333, 0.5489], ["C", 0.0, 0.6667, 0.5489], ["C", 0.0, 0.1667, 0.5489], ["Si", 0.1667, 0.5, 0.506], ["Si", 0.3333, 0.8333, 0.506], ["Si", 0.1667, 1.0, 0.506], ["Si", 0.3333, 0.3333, 0.506], ["Si", 0.5, 0.6667, 0.506], ["Si", 0.5, 0.1667, 0.506], ["Si", 0.6667, 0.5, 0.506], ["Si", 0.8333, 0.8333, 0.506], ["Si", 0.6667, 1.0, 0.506], ["Si", 0.8333, 0.3333, 0.506], ["Si", 0.0, 0.6667, 0.506], ["Si", 0.0, 0.1667, 0.506], ["C", 0.1667, 0.6667, 0.4917], ["C", 0.3333, 0.0, 0.4917], ["C", 0.1667, 0.1667, 0.4917], ["C", 0.3333, 0.5, 0.4917], ["C", 0.5, 0.8333, 0.4917], ["C", 0.5, 0.3333, 0.4917], ["C", 0.6667, 0.6667, 0.4917], ["C", 0.8333, 0.0, 0.4917], ["C", 0.6667, 0.1667, 0.4917], ["C", 0.8333, 0.5, 0.4917], ["C", 0.0, 0.8333, 0.4917], ["C", 0.0, 0.3333, 0.4917], ["Si", 0.1667, 0.6667, 0.449], ["Si", 0.3333, 0.0, 0.449], ["Si", 0.1667, 0.1667, 0.449], ["Si", 0.3333, 0.5, 0.449], ["Si", 0.5, 0.8333, 0.449], ["Si", 0.5, 0.3333, 0.449], ["Si", 0.6667, 0.6667, 0.449], ["Si", 0.8333, 0.0, 0.449], ["Si", 0.6667, 0.1667, 0.449], ["Si", 0.8333, 0.5, 0.449], ["Si", 0.0, 0.8333, 0.449], ["Si", 0.0, 0.3333, 0.449], ["C", 1.0, 0.5, 0.4349], ["C", 0.1667, 0.8333, 0.4349], ["C", 0.0, 0.0, 0.4349], ["C", 0.1667, 0.3333, 0.4349], ["C", 0.3333, 0.6667, 0.4349], ["C", 0.3333, 0.1667, 0.4349], ["C", 0.5, 0.5, 0.4349], ["C", 0.6667, 0.8333, 0.4349], ["C", 0.5, 1.0, 0.4349], ["C", 0.6667, 0.3333, 0.4349], ["C", 0.8333, 0.6667, 0.4349], ["C", 0.8333, 0.1667, 0.4349], ["Si", 1.0, 0.5, 0.3921], ["Si", 0.1667, 0.8333, 0.3921], ["Si", 0.0, 0.0, 0.3921], ["Si", 0.1667, 0.3333, 0.3921], ["Si", 0.3333, 0.6667, 0.3921], ["Si", 0.3333, 0.1667, 0.3921], ["Si", 0.5, 0.5, 0.3921], ["Si", 0.6667, 0.8333, 0.3921], ["Si", 0.5, 1.0, 0.3921], ["Si", 0.6667, 0.3333, 0.3921], ["Si", 0.8333, 0.6667, 0.3921], ["Si", 0.8333, 0.1667, 0.3921], ["C", 0.1667, 0.6667, 0.3778], ["C", 0.3333, 0.0, 0.3778], ["C", 0.1667, 0.1667, 0.3778], ["C", 0.3333, 0.5, 0.3778], ["C", 0.5, 0.8333, 0.3778], ["C", 0.5, 0.3333, 0.3778], ["C", 0.6667, 0.6667, 0.3778], ["C", 0.8333, 0.0, 0.3778], ["C", 0.6667, 0.1667, 0.3778], ["C", 0.8333, 0.5, 0.3778], ["C", 0.0, 0.8333, 0.3778], ["C", 0.0, 0.3333, 0.3778], ["H", 0.1667, 0.6667, 0.3536], ["H", 0.3333, 0.0, 0.3536], ["H", 0.1667, 0.1667, 0.3536], ["H", 0.3333, 0.5, 0.3536], ["H", 0.5, 0.8333, 0.3536], ["H", 0.5, 0.3333, 0.3536], ["H", 0.6667, 0.6667, 0.3536], ["H", 0.8333, 0.0, 0.3536], ["H", 0.6667, 0.1667, 0.3536], ["H", 0.8333, 0.5, 0.3536], ["H", 0.0, 0.8333, 0.3536], ["H", 0.0, 0.3333, 0.3536], ["Si", 0.0011, 0.5003, 1.0], ["Si", 0.1686, 0.8336, 0.9991], ["Si", 0.0013, 0.9985, 0.0004], ["Si", 0.1667, 0.3324, 0.9996], ["Si", 0.3343, 0.6651, 0.0006], ["Si", 0.3347, 0.1683, 0.0001], ["Si", 0.5034, 0.4979, 0.0003], ["Si", 0.6669, 0.835, 0.0001], ["Si", 0.5003, 0.0011, 0.9998], ["Si", 0.6688, 0.3318, 0.9998], ["Si", 0.8327, 0.6644, 0.9988], ["Si", 0.8351, 0.1646, 0.9991], ["C", 0.1686, 0.6667, 0.0139], ["C", 0.3346, 0.0007, 0.0141], ["C", 0.1671, 0.167, 0.0142], ["C", 0.335, 0.4981, 0.0136], ["C", 0.4996, 0.8335, 0.0139], ["C", 0.5026, 0.3332, 0.0143], ["C", 0.6675, 0.6678, 0.0137], ["C", 0.8341, 0.999, 0.014], ["C", 0.6689, 0.1654, 0.0136], ["C", 0.8346, 0.4997, 0.0139], ["C", 0.0, 0.8311, 0.0133], ["C", 0.0, 0.3322, 0.0136], ["Si", 0.167, 0.6669, 0.0567], ["Si", 0.3336, 0.0, 0.0567], ["Si", 0.1667, 0.1668, 0.0568], ["Si", 0.3335, 0.4992, 0.0568], ["Si", 0.4996, 0.8334, 0.0568], ["Si", 0.5005, 0.3333, 0.0569], ["Si", 0.667, 0.667, 0.0566], ["Si", 0.8333, 0.9997, 0.0568], ["Si", 0.6672, 0.1665, 0.0566], ["Si", 0.8336, 0.5, 0.0566], ["Si", 0.9998, 0.8326, 0.0564], ["Si", 0.9995, 0.3327, 0.0566], ["C", 0.1667, 0.5, 0.0711], ["C", 0.3333, 0.8333, 0.0711], ["C", 0.1667, 1.0, 0.0711], ["C", 0.3333, 0.3333, 0.0711], ["C", 0.5, 0.6667, 0.0711], ["C", 0.5, 0.1667, 0.0711], ["C", 0.6667, 0.5, 0.0711], ["C", 0.8333, 0.8333, 0.0711], ["C", 0.6667, 1.0, 0.0711], ["C", 0.8333, 0.3333, 0.0711], ["C", 0.0, 0.6667, 0.0711], ["C", 0.0, 0.1667, 0.0711], ["Si", 0.1667, 0.5, 0.1139], ["Si", 0.3333, 0.8333, 0.1139], ["Si", 0.1667, 1.0, 0.1139], ["Si", 0.3333, 0.3333, 0.1139], ["Si", 0.5, 0.6667, 0.1139], ["Si", 0.5, 0.1667, 0.1139], ["Si", 0.6667, 0.5, 0.1139], ["Si", 0.8333, 0.8333, 0.1139], ["Si", 0.6667, 1.0, 0.1139], ["Si", 0.8333, 0.3333, 0.1139], ["Si", 0.0, 0.6667, 0.1139], ["Si", 0.0, 0.1667, 0.1139], ["C", 0.1667, 0.6667, 0.1282], ["C", 0.3333, 0.0, 0.1282], ["C", 0.1667, 0.1667, 0.1282], ["C", 0.3333, 0.5, 0.1282], ["C", 0.5, 0.8333, 0.1282], ["C", 0.5, 0.3333, 0.1282], ["C", 0.6667, 0.6667, 0.1282], ["C", 0.8333, 0.0, 0.1282], ["C", 0.6667, 0.1667, 0.1282], ["C", 0.8333, 0.5, 0.1282], ["C", 0.0, 0.8333, 0.1282], ["C", 0.0, 0.3333, 0.1282], ["Si", 0.1667, 0.6667, 0.1709], ["Si", 0.3333, 0.0, 0.1709], ["Si", 0.1667, 0.1667, 0.1709], ["Si", 0.3333, 0.5, 0.1709], ["Si", 0.5, 0.8333, 0.1709], ["Si", 0.5, 0.3333, 0.1709], ["Si", 0.6667, 0.6667, 0.1709], ["Si", 0.8333, 0.0, 0.1709], ["Si", 0.6667, 0.1667, 0.1709], ["Si", 0.8333, 0.5, 0.1709], ["Si", 0.0, 0.8333, 0.1709], ["Si", 0.0, 0.3333, 0.1709], ["C", 1.0, 0.5, 0.185], ["C", 0.1667, 0.8333, 0.185], ["C", 0.0, 0.0, 0.185], ["C", 0.1667, 0.3333, 0.185], ["C", 0.3333, 0.6667, 0.185], ["C", 0.3333, 0.1667, 0.185], ["C", 0.5, 0.5, 0.185], ["C", 0.6667, 0.8333, 0.185], ["C", 0.5, 1.0, 0.185], ["C", 0.6667, 0.3333, 0.185], ["C", 0.8333, 0.6667, 0.185], ["C", 0.8333, 0.1667, 0.185], ["Si", 1.0, 0.5, 0.2278], ["Si", 0.1667, 0.8333, 0.2278], ["Si", 0.0, 0.0, 0.2278], ["Si", 0.1667, 0.3333, 0.2278], ["Si", 0.3333, 0.6667, 0.2278], ["Si", 0.3333, 0.1667, 0.2278], ["Si", 0.5, 0.5, 0.2278], ["Si", 0.6667, 0.8333, 0.2278], ["Si", 0.5, 1.0, 0.2278], ["Si", 0.6667, 0.3333, 0.2278], ["Si", 0.8333, 0.6667, 0.2278], ["Si", 0.8333, 0.1667, 0.2278], ["C", 0.1667, 0.6667, 0.2421], ["C", 0.3333, 0.0, 0.2421], ["C", 0.1667, 0.1667, 0.2421], ["C", 0.3333, 0.5, 0.2421], ["C", 0.5, 0.8333, 0.2421], ["C", 0.5, 0.3333, 0.2421], ["C", 0.6667, 0.6667, 0.2421], ["C", 0.8333, 0.0, 0.2421], ["C", 0.6667, 0.1667, 0.2421], ["C", 0.8333, 0.5, 0.2421], ["C", 0.0, 0.8333, 0.2421], ["C", 0.0, 0.3333, 0.2421], ["H", 0.1667, 0.6667, 0.2663], ["H", 0.3333, 0.0, 0.2663], ["H", 0.1667, 0.1667, 0.2663], ["H", 0.3333, 0.5, 0.2663], ["H", 0.5, 0.8333, 0.2663], ["H", 0.5, 0.3333, 0.2663], ["H", 0.6667, 0.6667, 0.2663], ["H", 0.8333, 0.0, 0.2663], ["H", 0.6667, 0.1667, 0.2663], ["H", 0.8333, 0.5, 0.2663], ["H", 0.0, 0.8333, 0.2663], ["H", 0.0, 0.3333, 0.2663], ["O", 0.9702, 0.9951, 0.6561], ["O", 0.5866, 0.8382, 0.9067], ["O", 0.8564, 0.0519, 0.9059], ["Hf", 0.6512, 0.5048, 0.6862], ["O", 0.5363, 0.32, 0.8995], ["O", 0.055, 0.3417, 0.9098], ["Dy", 0.2446, 0.0688, 0.7671], ["O", 0.9818, 0.8844, 0.8653], ["O", 0.9633, 0.4491, 0.8561], ["Hf", 0.5153, 0.6589, 0.9366], ["Hf", 0.5891, 0.3076, 0.7947], ["Hf", 0.7975, 0.0322, 0.6851], ["O", 0.9725, 0.0802, 0.7868], ["O", 0.3392, 0.6523, 0.9625], ["Hf", 0.9302, 0.8525, 0.8102], ["O", 0.6615, 0.9911, 0.7839], ["O", 0.6604, 0.0656, 0.7109], ["O", 0.8357, 0.1498, 0.9614], ["O", 0.9104, 0.6707, 0.8277], ["Hf", 0.8672, 0.4271, 0.7511], ["O", 0.9794, 0.3403, 0.7342], ["O", 0.6703, 0.8494, 0.6586], ["O", 0.3061, 0.3124, 0.8577], ["O", 0.3936, 0.5819, 0.7711], ["O", 0.4692, 0.8669, 0.8368], ["O", 0.5562, 0.6418, 0.8485], ["Hf", 0.8457, 0.7757, 0.7399], ["O", 0.1803, 0.6937, 0.9053], ["Hf", 0.32, 0.907, 0.8212], ["O", 0.6102, 0.6275, 0.7185], ["O", 0.1583, 0.9939, 0.8161], ["O", 0.1306, 0.6308, 0.7129], ["O", 0.1829, 0.3172, 0.6565], ["O", 0.3052, 0.6371, 0.6567], ["O", 0.1618, 0.101, 0.9061], ["O", 0.4715, 0.9964, 0.9025], ["Hf", 0.039, 0.1549, 0.9337], ["O", 0.7193, 0.1614, 0.8468], ["Dy", 0.0079, 0.6826, 0.876], ["Dy", 0.7586, 0.8352, 0.8778], ["O", 0.847, 0.5331, 0.9036], ["O", 0.448, 0.0906, 0.7926], ["O", 0.9982, 0.5157, 0.6578], ["O", 0.4966, 0.9878, 0.6569], ["O", 0.1784, 0.8396, 0.9626], ["O", 0.6718, 0.3326, 0.963], ["O", 0.7899, 0.4797, 0.7878], ["Hf", 0.5276, 0.0068, 0.7526], ["O", 0.6303, 0.608, 0.9053], ["O", 0.0208, 0.8615, 0.7077], ["Hf", 0.1606, 0.5305, 0.9332], ["O", 0.1599, 0.3344, 0.9618], ["O", 0.5159, 0.5038, 0.9623], ["O", 0.3491, 0.5702, 0.9073], ["Hf", 0.9058, 0.2602, 0.8775], ["O", 0.4432, 0.8127, 0.728], ["Dy", 0.3836, 0.7652, 0.881], ["Hf", 0.4172, 0.4437, 0.7403], ["O", 0.8986, 0.3127, 0.795], ["O", 0.5171, 0.5301, 0.658], ["O", 0.0192, 0.8601, 0.7673], ["Hf", 0.6999, 0.484, 0.9335], ["O", 0.9886, 0.1658, 0.8494], ["O", 0.653, 0.8391, 0.9623], ["O", 0.5061, 0.0063, 0.9621], ["Hf", 0.6633, 0.0314, 0.9316], ["O", 0.1701, 0.7105, 0.8358], ["O", 0.3395, 0.8302, 0.7784], ["O", 0.4931, 0.3453, 0.71], ["O", 0.442, 0.3365, 0.7758], ["O", 0.3759, 0.0471, 0.7306], ["Hf", 0.5044, 0.449, 0.8679], ["O", 0.816, 0.648, 0.962], ["O", 0.833, 0.5645, 0.7191], ["O", 0.8328, 0.6544, 0.6588], ["Dy", 0.5092, 0.1432, 0.6889], ["O", 0.3015, 0.5115, 0.7157], ["Hf", 0.563, 0.1757, 0.8745], ["Dy", 0.5635, 0.757, 0.8049], ["O", 0.3374, 0.1527, 0.6577], ["O", 0.7774, 0.9003, 0.8295], ["Dy", 0.4755, 0.7099, 0.6884], ["O", 0.8353, 0.1861, 0.6561], ["Hf", 0.2667, 0.6544, 0.7499], ["Hf", 0.9779, 0.531, 0.8146], ["O", 0.7288, 0.2116, 0.9044], ["O", 0.0149, 0.5056, 0.9631], ["Dy", 0.1009, 0.4194, 0.6867], ["O", 0.0706, 0.5757, 0.7729], ["O", 0.7477, 0.7432, 0.7804], ["O", 0.3357, 0.1728, 0.9636], ["O", 0.1988, 0.217, 0.7393], ["Dy", 0.1498, 0.0924, 0.6864], ["Hf", 0.9877, 0.1627, 0.7455], ["Hf", 0.0246, 0.6973, 0.6862], ["O", 0.6556, 0.3434, 0.6593], ["Dy", 0.3037, 0.0116, 0.9337], ["O", 0.0025, 0.1744, 0.6991], ["Hf", 0.8311, 0.1151, 0.8137], ["Hf", 0.1665, 0.1007, 0.8603], ["O", 0.3421, 0.0485, 0.8585], ["O", 0.5805, 0.3433, 0.8401], ["O", 0.1595, 0.8377, 0.6566], ["O", 0.6658, 0.249, 0.7545], ["O", 0.8364, 0.9535, 0.7285], ["O", 0.004, 0.0072, 0.9634]]}, "definitions": "The barrier for holes is the channel's valence edge less the insulator's, and that for electrons is the insulator's conduction edge less the channel's. By our own rule, the glass's valence edge passes over one filled level for every 20 anions, which in oxides usually puts it 0.2 to 0.7 eV under the highest, and with nitrogen can put it further. Its conduction edge passes over up to as many empty levels that are spread over fewer than ten atoms.", "run_times": ["r²SCAN and HSE06 on the channel's crystal in our DFT code (8 atoms): 8 s on 16 vCPUs (Intel Xeon).", "melt, quench and vibrations of the glass with PET-MAD, 6 runs (97 atoms): 1,526 to 1,654 s each on 4 vCPUs (AMD EPYC).", "r²SCAN relaxation of the glass in our DFT code, 6 runs (97 atoms): 229 to 455 s each on 16 vCPUs (Intel Xeon).", "levels of the glass in our DFT code, once with HSE06 and twice with dielectric-dependent PBE0, 6 runs (97 atoms): 571 to 974 s each on 16 vCPUs (Intel Xeon).", "melt and quench of the insulator on the channel with PET-MAD, 10 runs (274 atoms): 1,124 to 3,062 s each on 16 vCPUs (AMD EPYC).", "r²SCAN relaxation of the stack in our DFT code, 10 runs (370 atoms): 253 to 727 s each on 16 vCPUs (Intel Xeon)."]}